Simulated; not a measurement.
{"formula": "InGaSiF6", "space_group": "P3m1", "property": "electric field gradients and quadrupole couplings", "method": {"name": "r²SCAN", "program": "dft", "known_error": "In our tests on 74 crystals, 83 quadrupole couplings of various elements lay typically 10% from the measured ones, and within 25% four times in five, though small ones can be far off."}, "notes": ["The gradients are for atoms at rest. Vzz is the tensor's principal value of largest size. A coupling is the size of eQVzz/h, for the isotope's tabulated quadrupole moment Q (Stone, IAEA, INDC(NDS)-0833, 2021). A site's number counts its element's sites in the structure's order.", "Spin–orbit coupling is left out, which can move the gradients at and beside In. In our tests it moved some heavy elements' by next to nothing, and Bi's in Bi₂Se₃ by over half.", "The remaining notes are on the crystal's structure and ground state.", "The gap of a halide in r²SCAN is typically 25 to 35% too narrow, by our tests."], "values": {"sites": {"In": {"Vzz_1e21_V_per_m2": -0.175, "asymmetry": 0.0, "isotope": "115In", "quadrupole_coupling_size_MHz": 3.26, "highest_NQR_line_MHz": 0.544}, "Ga": {"Vzz_1e21_V_per_m2": -0.99, "asymmetry": 0.0, "Vzz_axis": "along c", "isotope": "69Ga", "quadrupole_coupling_size_MHz": 4.08, "highest_NQR_line_MHz": 2.04}, "Si": {"Vzz_1e21_V_per_m2": 0.25, "asymmetry": 0.0}, "F1": {"Vzz_1e21_V_per_m2": 10.8, "asymmetry": 0.16}, "F2": {"Vzz_1e21_V_per_m2": 12.0, "asymmetry": 0.2}}}, "structure": {"cell": {"a": 5.654, "c": 5.002}, "sites": [["In", "1a", 0, 0, 0], ["Ga", "1b", "1/3", "2/3", 0.4534], ["Si", "1c", "2/3", "1/3", 0.5932], ["F", "3d", 0.5236, 0.4764, 0.7876], ["F", "3d", 0.8091, 0.1909, 0.401]], "relaxed_in": "r²SCAN", "starting_structure": "a calculated one from the Alexandria database"}, "ground_state": {"method": "r²SCAN", "program": "dft", "energy_above_hull_meV_per_atom": 71, "magnetic_order": "none"}, "notes_on_the_results": {"notes": ["By Löwdin's projections, Ga's p orbital along the axis of Vzz holds 0.21 electrons, and the two across it 0.19 each on average. These counts move charge from anions to cations, so they compare only between sites with like neighbours, and to about 0.03 electron. In our tests an imbalance of under 0.2 electron followed the gradient poorly."]}, "run_times": {"this_property": ["r²SCAN single point with electric field gradients (9 atoms, 384 k-points): 13 s on 4 vCPUs (AMD EPYC).", "r²SCAN single point (9 atoms, 384 k-points): 13 s on 4 vCPUs (AMD EPYC).", "Together these used 1.7 vCPU-minutes."]}}